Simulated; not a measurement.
{"formula": "Y2MnPt3Si4", "space_group": "P-4m2", "property": "magnetic ground state among collinear orders", "method": {"name": "r²SCAN", "program": "dft", "known_error": "On metals of V to Ni other than oxides and halides in our tests, it told rightly whether a magnet has a net moment or is an antiferromagnet in 82 of 96, made strong magnets' net moments 14% too large on average, and gave moments to 13 of 22 that have no magnetic order. Its competing phases and elements may have used any of our builds. Put on one zero, their energies agreed within 0.13 meV per atom in nine of ten, but about one magnetic run in fifty ended in another state."}, "notes": ["The moments are spins alone, and a site's is that within a sphere whose radius is about 0.4 of its atom's shortest bond.", "A label such as Si3 counts that element's sites, in the structure's order.", "The values with spin–orbit coupling rest on a further run, with no atom moved and the spins started along c. All the others leave it out.", "Plain r²SCAN's moments in the antiferromagnetic metals that we tested were about right where the measured ones are large, but 1 to 2 μB too high where those are about 2 μB or less. Plain r²SCAN also gives moments, small or large, to many metals that have no magnetic order."], "caution": "Some of these results are doubtful; see the notes after them.", "structure": {"cell": {"a": 4.068, "c": 10.315}, "sites": [["Y", "2g", 0, 0.5, 0.2502], ["Mn", "1a", 0, 0, 0], ["Pt", "1b", 0.5, 0.5, 0], ["Pt", "2g", 0, 0.5, 0.6261], ["Si", "1c", 0.5, 0.5, 0.5], ["Si", "1d", 0, 0, 0.5], ["Si", "2g", 0, 0.5, 0.8591]], "relaxed_in": "r²SCAN", "starting_structure": "a calculated one from the Alexandria database"}, "values": {"magnetic_order": "antiferromagnetic", "kind_of_order_is_decided_in_this_method": true, "net_moment_μB_per_formula_unit": 0.0, "site_moments_μB": {"Mn": [3.46, -3.46], "Si3": [0.06, -0.06, 0.0]}, "with_spin_orbit": {"sizes_of_spin_moments_μB": {"Mn": 3.46}}, "without_it_on_the_same_k_points": {"sizes_of_spin_moments_μB": {"Mn": 3.47}}, "list_of_orders": [{"order": "the ground state's order (spins opposed in half of the Mn–Mn pairs at 4.10 Å and all at 10.19 Å)", "energy_meV_per_magnetic_atom": -74}, {"order": "spins opposed in half of the Mn–Mn pairs at 4.10 Å and none at 10.19 Å", "energy_meV_per_magnetic_atom": -64}, {"order": "spins opposed in half of the Mn–Mn pairs at 4.10 Å and half at 10.19 Å", "energy_meV_per_magnetic_atom": -63}, {"order": "parallel spins", "energy_meV_per_magnetic_atom": 0}, {"order": "spins opposed in all of the Mn–Mn pairs at 4.10 Å and none at 10.19 Å", "energy_meV_per_magnetic_atom": 75}]}, "ground_state": {"method": "r²SCAN", "program": "dft", "energy_above_hull_meV_per_atom": 0}, "notes_on_the_results": {"notes": ["By their coarse meshes of k-points, the list's energies can be several meV off.", "Spins are opposed in half of the Mn–Mn pairs at 4.07 Å and in all at 5.75 Å. The spins form alternating (101) layers, 3.8 Å apart.", "This is the lowest state found from seven collinear starts. The list's distances and energies, per Mn, are from rougher runs with fewer k-points, on the structure relaxed from parallel spins. With the two compared states relaxed and with the full k-points, this state lies 91 meV per Mn below parallel spins. The list leaves out further states, from +0.1 up.", "In its magnetic order, a distortion shifts atoms by up to 0.01 Å, which is averaged out in the structure that is given."]}}